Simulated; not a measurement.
{"formula": "YAu2", "space_group": "I4/mmm", "property": "core-level binding energy in X-ray photoemission", "of": {"line": "Y 3d5/2"}, "method": {"name": "HSE06 without the valence electrons' spin–orbit coupling, with a core electron lifted to the Fermi level on one atom in a supercell of 27 atoms, and the valence electrons relaxed (ΔSCF)", "program": "dft", "known_error": "In our tests without moments, this calculation in HSE06 put 15 measured lines of elements past Ti too low by 0.4 to 2.8 eV, so only differences between one element's crystals should be set against measurements."}, "notes": ["The energies are the calculation's own, with no measured line to set their scale. In the supercell, the DFT code's search for a lower state of the electrons was off. Satellites, vibrations and surfaces are left out."], "values": {"binding_energy_from_the_fermi_level_eV": 155.38, "counted_from": "the Fermi level"}, "structure": {"cell": {"a": 3.727, "c": 9.014}, "sites": [["Y", "2a", 0, 0, 0], ["Au", "4e", 0, 0, 0.3347]], "relaxed_in": "r²SCAN", "starting_structure": "a calculated one from the Materials Project"}, "ground_state": {"method": "r²SCAN", "program": "dft", "energy_above_hull_meV_per_atom": 0, "magnetic_order": "none"}, "notes_on_the_results": {"notes": ["The same calculation in plain r²SCAN gives 156.76 eV. Part of that difference is the core's own, and alike in all of the element's crystals.", "The energies include +0.05 eV, by which a finer search of the k-points moves their zero in the ground state's own functional."]}, "run_times": {"this_property": ["HSE06 single point (3 atoms, 512 k-points): 14 s on 16 vCPUs (AMD EPYC).", "HSE06 ΔSCF core-level binding energy from a ground state and a spin-polarised core-hole run (27 atoms, 45 k-points): 18 min on 16 vCPUs (AMD EPYC).", "r²SCAN single point (3 atoms, 405 k-points): 11 s on 4 vCPUs (AMD EPYC).", "r²SCAN ΔSCF core-level binding energy from a ground state and a spin-polarised core-hole run (27 atoms, 45 k-points): 46 s on 16 vCPUs (AMD EPYC).", "Together these used 5.2 vCPU-hours."]}}